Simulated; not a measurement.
{"material": "amorphous BTaO₄ on GaN", "family": "amorphous insulators on GaN and silicon carbide", "design": {"channel": "GaN", "host": "Ta", "guest": "B", "share": 0.5, "nitrogen": 0}, "what": "one periodic stack of amorphous BTaO₄ and GaN(0001), with two interfaces", "formula": "Ga120Ta19B19H18N120O85", "method": "Quenched from the melt with the learned potential PET-MAD, and partly relaxed in r²SCAN with the channel's inner planes held. The barriers use this stack's line-up, HSE06 edges for the channel, and dielectric-dependent PBE0 edges for the vibrating glass. The channel is two mirrored halves, whose backs are capped with hydrogen and face each other across a gap.", "check_against_measurements": {"summary": "Barriers for holes were compared with 18 photoemission values from three groups, mostly of simple oxides on GaN. A change of insulator within one group's values was 0.63 eV off, against 1.03 eV for predicting no change, but among the metal oxides alone it was hardly better than predicting no change. Barriers for electrons failed the same check (1.6 eV off, no better than no change), and oxynitrides, the interface's own dipole and the other properties are unchecked.", "properties": {"barrier for holes": {"bar": "missed, with an error in a change of 0.63 eV, where 0.5 was allowed and predicting no change gives 1.03", "least_change_taken_as_resolved": "0.65 eV"}}, "failed": {"barrier for electrons": "an error in a change of 1.63 eV, against a bar of 0.50 and 1.60 for predicting no change"}}, "known_limit": "Against 12 measured cases on GaN and SiC, ten of this method's conduction edges were within about 0.8 eV, as often high as low. MgO's was about 3 eV too low, and that of an oxide of Al and Ti 1.5 eV too high. So a change in the barrier for electrons between insulators was no better than predicting none.", "caveats": ["By our own rule, a cell is partly crystallised if its cations' strongest Bragg peak is over half a perfect crystal's. Glassy ones have 0.15 to 0.4 of it, and some lie between.", "The hybrid's gaps of these glasses can miss those of real films by about 2 eV either way. Silica's is 9.9 eV against a measured 8.9 (Afanas'ev and Stesmans, 2000), and MgO's barriers on GaN are 2.3 eV for holes and 0.1 for electrons, against a measured 1.2 and 2.8 (Supardan and colleagues, 2019)."], "against_photoemission": "This very pair wasn't compared. In the check's Ta₂O₅ on GaN, the insulator's conduction edge over the channel's valence edge is 0.78 eV above one group's measured value, and the barrier for holes is 0.44 eV above one group's measured value. This design may miss by another amount.", "quench_ps": 13.8, "partly_crystallised": false, "strongest_bragg_peak_of_the_cations": 0.257, "barriers_ev": {"electrons": 1.928, "holes": 1.44}, "r2scan_gap_at_one_k_point_ev": 1.894, "largest_force_left_ev_angstrom": 0.147, "structure_from_learned_potential": {"lattice_angstrom": [[9.567, 5.524, 0.0], [-9.567, 5.524, 0.0], [0.0, 0.0, 46.368]], "sites_fractional": [["Ga", 0.0024, 0.5061, 0.6051], ["Ga", 0.1733, 0.8368, 0.6042], ["Ga", 0.9994, 0.9985, 0.6051], ["Ga", 0.1645, 0.3363, 0.6028], ["Ga", 0.336, 0.6702, 0.6047], ["Ga", 0.3335, 0.1755, 0.6074], ["Ga", 0.5025, 0.5043, 0.607], ["Ga", 0.6665, 0.8313, 0.6053], ["Ga", 0.4984, 0.0031, 0.6043], ["Ga", 0.6695, 0.3403, 0.6064], ["Ga", 0.839, 0.6718, 0.6023], ["Ga", 0.8254, 0.1594, 0.6065], ["N", 0.1711, 0.6697, 0.5904], ["N", 0.333, 0.0091, 0.5911], ["N", 0.164, 0.1675, 0.5916], ["N", 0.336, 0.5027, 0.5909], ["N", 0.5034, 0.8383, 0.5909], ["N", 0.5016, 0.3377, 0.5922], ["N", 0.6678, 0.6651, 0.5904], ["N", 0.8324, 0.998, 0.5911], ["N", 0.6657, 0.172, 0.5919], ["N", 0.8349, 0.5024, 0.5907], ["N", 0.0075, 0.8367, 0.5902], ["N", 0.9926, 0.3319, 0.5925], ["Ga", 0.1675, 0.6671, 0.5489], ["Ga", 0.3331, 0.0019, 0.5494], ["Ga", 0.1667, 0.166, 0.5495], ["Ga", 0.3348, 0.5009, 0.5492], ["Ga", 0.5008, 0.8341, 0.5492], ["Ga", 0.5001, 0.334, 0.5501], ["Ga", 0.6659, 0.6659, 0.549], ["Ga", 0.833, 0.9995, 0.5494], ["Ga", 0.6667, 0.1678, 0.5497], ["Ga", 0.8331, 0.4997, 0.549], ["Ga", 0.0015, 0.8342, 0.5487], ["Ga", 0.9981, 0.3327, 0.5497], ["N", 0.0, 0.5, 0.5353], ["N", 0.1667, 0.8333, 0.5353], ["N", 0.0, 0.0, 0.5353], ["N", 0.1667, 0.3333, 0.5353], ["N", 0.3333, 0.6667, 0.5353], ["N", 0.3333, 0.1667, 0.5353], ["N", 0.5, 0.5, 0.5353], ["N", 0.6667, 0.8333, 0.5353], ["N", 0.5, 0.0, 0.5353], ["N", 0.6667, 0.3333, 0.5353], ["N", 0.8333, 0.6667, 0.5353], ["N", 0.8333, 0.1667, 0.5353], ["Ga", 0.0, 0.5, 0.4931], ["Ga", 0.1667, 0.8333, 0.4931], ["Ga", 0.0, 0.0, 0.4931], ["Ga", 0.1667, 0.3333, 0.4931], ["Ga", 0.3333, 0.6667, 0.4931], ["Ga", 0.3333, 0.1667, 0.4931], ["Ga", 0.5, 0.5, 0.4931], ["Ga", 0.6667, 0.8333, 0.4931], ["Ga", 0.5, 0.0, 0.4931], ["Ga", 0.6667, 0.3333, 0.4931], ["Ga", 0.8333, 0.6667, 0.4931], ["Ga", 0.8333, 0.1667, 0.4931], ["N", 0.1667, 0.6667, 0.4793], ["N", 0.3333, 1.0, 0.4793], ["N", 0.1667, 0.1667, 0.4793], ["N", 0.3333, 0.5, 0.4793], ["N", 0.5, 0.8333, 0.4793], ["N", 0.5, 0.3333, 0.4793], ["N", 0.6667, 0.6667, 0.4793], ["N", 0.8333, 1.0, 0.4793], ["N", 0.6667, 0.1667, 0.4793], ["N", 0.8333, 0.5, 0.4793], ["N", 0.0, 0.8333, 0.4793], ["N", 1.0, 0.3333, 0.4793], ["Ga", 0.1667, 0.6667, 0.4371], ["Ga", 0.3333, 1.0, 0.4371], ["Ga", 0.1667, 0.1667, 0.4371], ["Ga", 0.3333, 0.5, 0.4371], ["Ga", 0.5, 0.8333, 0.4371], ["Ga", 0.5, 0.3333, 0.4371], ["Ga", 0.6667, 0.6667, 0.4371], ["Ga", 0.8333, 1.0, 0.4371], ["Ga", 0.6667, 0.1667, 0.4371], ["Ga", 0.8333, 0.5, 0.4371], ["Ga", 0.0, 0.8333, 0.4371], ["Ga", 1.0, 0.3333, 0.4371], ["N", 0.0, 0.5, 0.4233], ["N", 0.1667, 0.8333, 0.4233], ["N", 0.0, 0.0, 0.4233], ["N", 0.1667, 0.3333, 0.4233], ["N", 0.3333, 0.6667, 0.4233], ["N", 0.3333, 0.1667, 0.4233], ["N", 0.5, 0.5, 0.4233], ["N", 0.6667, 0.8333, 0.4233], ["N", 0.5, 0.0, 0.4233], ["N", 0.6667, 0.3333, 0.4233], ["N", 0.8333, 0.6667, 0.4233], ["N", 0.8333, 0.1667, 0.4233], ["Ga", 0.0, 0.5, 0.3811], ["Ga", 0.1667, 0.8333, 0.3811], ["Ga", 0.0, 0.0, 0.3811], ["Ga", 0.1667, 0.3333, 0.3811], ["Ga", 0.3333, 0.6667, 0.3811], ["Ga", 0.3333, 0.1667, 0.3811], ["Ga", 0.5, 0.5, 0.3811], ["Ga", 0.6667, 0.8333, 0.3811], ["Ga", 0.5, 0.0, 0.3811], ["Ga", 0.6667, 0.3333, 0.3811], ["Ga", 0.8333, 0.6667, 0.3811], ["Ga", 0.8333, 0.1667, 0.3811], ["N", 0.1667, 0.6667, 0.3673], ["N", 0.3333, 1.0, 0.3673], ["N", 0.1667, 0.1667, 0.3673], ["N", 0.3333, 0.5, 0.3673], ["N", 0.5, 0.8333, 0.3673], ["N", 0.5, 0.3333, 0.3673], ["N", 0.6667, 0.6667, 0.3673], ["N", 0.8333, 1.0, 0.3673], ["N", 0.6667, 0.1667, 0.3673], ["N", 0.8333, 0.5, 0.3673], ["N", 0.0, 0.8333, 0.3673], ["N", 1.0, 0.3333, 0.3673], ["H", 0.3333, 1.0, 0.3453], ["H", 0.1667, 0.1667, 0.3453], ["H", 0.3333, 0.5, 0.3453], ["H", 0.5, 0.8333, 0.3453], ["H", 0.6667, 0.6667, 0.3453], ["H", 0.6667, 0.1667, 0.3453], ["H", 0.8333, 0.5, 0.3453], ["H", 0.0, 0.8333, 0.3453], ["H", 1.0, 0.3333, 0.3453], ["Ga", 0.988, 0.4964, 0.9987], ["Ga", 0.1675, 0.8373, 0.0069], ["Ga", 0.9982, 0.0035, 0.9977], ["Ga", 0.1602, 0.3296, 0.9986], ["Ga", 0.3324, 0.6672, 0.0066], ["Ga", 0.3341, 0.1682, 0.001], ["Ga", 0.5016, 0.5036, 0.0019], ["Ga", 0.6667, 0.8346, 0.0022], ["Ga", 0.4908, 0.9999, 0.9996], ["Ga", 0.6665, 0.3378, 0.9996], ["Ga", 0.8311, 0.6685, 0.9997], ["Ga", 0.8255, 0.1649, 0.9974], ["N", 0.1622, 0.6645, 0.0125], ["N", 0.33, 0.0017, 0.017], ["N", 0.165, 0.1663, 0.0132], ["N", 0.3276, 0.4975, 0.0136], ["N", 0.4977, 0.8354, 0.0139], ["N", 0.4994, 0.3363, 0.014], ["N", 0.6659, 0.6687, 0.0154], ["N", 0.8332, 0.0043, 0.0137], ["N", 0.6592, 0.1654, 0.0128], ["N", 0.831, 0.5045, 0.0151], ["N", 1.0, 0.837, 0.0136], ["N", 0.9944, 0.3328, 0.0123], ["Ga", 0.1642, 0.6648, 0.057], ["Ga", 0.3345, 0.0017, 0.0578], ["Ga", 0.1661, 0.1658, 0.0553], ["Ga", 0.3323, 0.4973, 0.0566], ["Ga", 0.5016, 0.8356, 0.0567], ["Ga", 0.5008, 0.3335, 0.056], ["Ga", 0.6671, 0.6668, 0.0566], ["Ga", 0.8345, 0.002, 0.0556], ["Ga", 0.6665, 0.1671, 0.0552], ["Ga", 0.8327, 0.5006, 0.0562], ["Ga", 0.9979, 0.8341, 0.0563], ["Ga", 0.9986, 0.3325, 0.0549], ["N", 0.0, 0.5, 0.0698], ["N", 0.1667, 0.8333, 0.0698], ["N", 0.0, 0.0, 0.0698], ["N", 0.1667, 0.3333, 0.0698], ["N", 0.3333, 0.6667, 0.0698], ["N", 0.3333, 0.1667, 0.0698], ["N", 0.5, 0.5, 0.0698], ["N", 0.6667, 0.8333, 0.0698], ["N", 0.5, 0.0, 0.0698], ["N", 0.6667, 0.3333, 0.0698], ["N", 0.8333, 0.6667, 0.0698], ["N", 0.8333, 0.1667, 0.0698], ["Ga", 0.0, 0.5, 0.112], ["Ga", 0.1667, 0.8333, 0.112], ["Ga", 0.0, 0.0, 0.112], ["Ga", 0.1667, 0.3333, 0.112], ["Ga", 0.3333, 0.6667, 0.112], ["Ga", 0.3333, 0.1667, 0.112], ["Ga", 0.5, 0.5, 0.112], ["Ga", 0.6667, 0.8333, 0.112], ["Ga", 0.5, 0.0, 0.112], ["Ga", 0.6667, 0.3333, 0.112], ["Ga", 0.8333, 0.6667, 0.112], ["Ga", 0.8333, 0.1667, 0.112], ["N", 0.1667, 0.6667, 0.1258], ["N", 0.3333, 1.0, 0.1258], ["N", 0.1667, 0.1667, 0.1258], ["N", 0.3333, 0.5, 0.1258], ["N", 0.5, 0.8333, 0.1258], ["N", 0.5, 0.3333, 0.1258], ["N", 0.6667, 0.6667, 0.1258], ["N", 0.8333, 1.0, 0.1258], ["N", 0.6667, 0.1667, 0.1258], ["N", 0.8333, 0.5, 0.1258], ["N", 0.0, 0.8333, 0.1258], ["N", 1.0, 0.3333, 0.1258], ["Ga", 0.1667, 0.6667, 0.168], ["Ga", 0.3333, 1.0, 0.168], ["Ga", 0.1667, 0.1667, 0.168], ["Ga", 0.3333, 0.5, 0.168], ["Ga", 0.5, 0.8333, 0.168], ["Ga", 0.5, 0.3333, 0.168], ["Ga", 0.6667, 0.6667, 0.168], ["Ga", 0.8333, 1.0, 0.168], ["Ga", 0.6667, 0.1667, 0.168], ["Ga", 0.8333, 0.5, 0.168], ["Ga", 0.0, 0.8333, 0.168], ["Ga", 1.0, 0.3333, 0.168], ["N", 0.0, 0.5, 0.1818], ["N", 0.1667, 0.8333, 0.1818], ["N", 0.0, 0.0, 0.1818], ["N", 0.1667, 0.3333, 0.1818], ["N", 0.3333, 0.6667, 0.1818], ["N", 0.3333, 0.1667, 0.1818], ["N", 0.5, 0.5, 0.1818], ["N", 0.6667, 0.8333, 0.1818], ["N", 0.5, 0.0, 0.1818], ["N", 0.6667, 0.3333, 0.1818], ["N", 0.8333, 0.6667, 0.1818], ["N", 0.8333, 0.1667, 0.1818], ["Ga", 0.0, 0.5, 0.224], ["Ga", 0.1667, 0.8333, 0.224], ["Ga", 0.0, 0.0, 0.224], ["Ga", 0.1667, 0.3333, 0.224], ["Ga", 0.3333, 0.6667, 0.224], ["Ga", 0.3333, 0.1667, 0.224], ["Ga", 0.5, 0.5, 0.224], ["Ga", 0.6667, 0.8333, 0.224], ["Ga", 0.5, 0.0, 0.224], ["Ga", 0.6667, 0.3333, 0.224], ["Ga", 0.8333, 0.6667, 0.224], ["Ga", 0.8333, 0.1667, 0.224], ["N", 0.1667, 0.6667, 0.2379], ["N", 0.3333, 1.0, 0.2379], ["N", 0.1667, 0.1667, 0.2379], ["N", 0.3333, 0.5, 0.2379], ["N", 0.5, 0.8333, 0.2379], ["N", 0.5, 0.3333, 0.2379], ["N", 0.6667, 0.6667, 0.2379], ["N", 0.8333, 1.0, 0.2379], ["N", 0.6667, 0.1667, 0.2379], ["N", 0.8333, 0.5, 0.2379], ["N", 0.0, 0.8333, 0.2379], ["N", 1.0, 0.3333, 0.2379], ["H", 0.3333, 1.0, 0.2599], ["H", 0.1667, 0.1667, 0.2599], ["H", 0.3333, 0.5, 0.2599], ["H", 0.5, 0.8333, 0.2599], ["H", 0.6667, 0.6667, 0.2599], ["H", 0.6667, 0.1667, 0.2599], ["H", 0.8333, 0.5, 0.2599], ["H", 0.0, 0.8333, 0.2599], ["H", 1.0, 0.3333, 0.2599], ["O", 0.3337, 0.6529, 0.7444], ["O", 0.6037, 0.6408, 0.6973], ["O", 0.6718, 0.0634, 0.7251], ["B", 0.8981, 0.8436, 0.6565], ["O", 0.7017, 0.3766, 0.9614], ["O", 0.1476, 0.2271, 0.6933], ["Ta", 0.7102, 0.5951, 0.6747], ["B", 0.3516, 0.0269, 0.9526], ["O", 0.0067, 0.1818, 0.7553], ["Ta", 0.7083, 0.0743, 0.6822], ["O", 0.0474, 0.6139, 0.7442], ["O", 0.8387, 0.2458, 0.9114], ["B", 0.8409, 0.135, 0.8177], ["B", 0.5713, 0.031, 0.7439], ["O", 0.1287, 0.2424, 0.9096], ["O", 0.5341, 0.7639, 0.7743], ["O", 0.6856, 0.3285, 0.8764], ["B", 0.7514, 0.1458, 0.9318], ["Ta", 0.1511, 0.5306, 0.7307], ["Ta", 0.5319, 0.1833, 0.8512], ["O", 0.4955, 0.5069, 0.6482], ["O", 0.8382, 0.2073, 0.845], ["O", 0.049, 0.0021, 0.7417], ["B", 0.9465, 0.9713, 0.8333], ["O", 0.9569, 0.5253, 0.8664], ["B", 0.8106, 0.8238, 0.7785], ["O", 0.9588, 0.6347, 0.8147], ["O", 0.4995, 0.5288, 0.9632], ["O", 0.0174, 0.5585, 0.6425], ["O", 0.258, 0.3461, 0.8657], ["O", 0.8416, 0.8066, 0.6826], ["Ta", 0.6918, 0.5, 0.8949], ["O", 0.174, 0.3629, 0.642], ["B", 0.1911, 0.0777, 0.7416], ["O", 0.2553, 0.1765, 0.7629], ["O", 0.5098, 0.3638, 0.8445], ["O", 0.474, 0.6065, 0.8288], ["O", 0.7631, 0.0961, 0.6432], ["O", 0.4573, 0.9008, 0.7497], ["O", 0.9046, 0.2378, 0.7957], ["O", 0.6142, 0.4026, 0.6912], ["O", 0.6655, 0.8317, 0.9628], ["O", 0.4005, 0.0839, 0.8162], ["O", 0.7806, 0.6241, 0.8639], ["O", 0.4925, 0.7233, 0.9124], ["Ta", 0.9723, 0.6946, 0.8546], ["Ta", 0.6359, 0.3056, 0.7801], ["B", 0.1517, 0.3186, 0.8847], ["O", 0.3479, 0.9831, 0.6846], ["O", 0.691, 0.6534, 0.9161], ["O", 0.6445, 0.7692, 0.6428], ["Ta", 0.386, 0.4194, 0.8353], ["O", 0.1549, 0.8244, 0.7821], ["B", 0.2354, 0.9596, 0.7011], ["O", 0.7423, 0.7846, 0.8042], ["O", 0.8411, 0.9483, 0.7667], ["O", 0.7933, 0.1522, 0.9591], ["O", 0.5764, 0.1413, 0.7604], ["O", 0.6122, 0.8408, 0.8563], ["O", 0.4616, 0.9983, 0.6425], ["O", 0.6869, 0.3926, 0.6452], ["B", 0.4462, 0.7726, 0.7555], ["Ta", 0.477, 0.5559, 0.9254], ["O", 0.9421, 0.0792, 0.8264], ["O", 0.8967, 0.1332, 0.6935], ["Ta", 0.8815, 0.3286, 0.8749], ["O", 0.4072, 0.819, 0.8138], ["O", 0.489, 0.3444, 0.7774], ["O", 0.3648, 0.1465, 0.9635], ["O", 0.3593, 0.6832, 0.6436], ["B", 0.3399, 0.9421, 0.6566], ["O", 0.8006, 0.4655, 0.7703], ["Ta", 0.2932, 0.8931, 0.8107], ["O", 0.206, 0.8446, 0.6449], ["Ta", 0.2589, 0.9187, 0.8899], ["O", 0.2717, 0.0533, 0.7237], ["O", 0.1075, 0.8518, 0.6961], ["O", 0.8637, 0.7456, 0.7663], ["O", 0.3288, 0.2209, 0.6459], ["O", 0.2713, 0.9744, 0.9279], ["O", 0.7611, 0.9193, 0.9068], ["B", 0.9934, 0.275, 0.7728], ["O", 0.976, 0.9677, 0.6438], ["O", 0.0506, 0.3628, 0.7093], ["O", 0.831, 0.704, 0.9618], ["O", 0.0786, 0.4128, 0.7654], ["O", 0.3564, 0.098, 0.8724], ["Ta", 0.5848, 0.9012, 0.8928], ["O", 0.3998, 0.9461, 0.9648], ["B", 0.6518, 0.3311, 0.6724], ["Ta", 0.5911, 0.8195, 0.8148], ["O", 0.2793, 0.4641, 0.9271], ["O", 0.1915, 0.8311, 0.8449], ["O", 0.9737, 0.8789, 0.8412], ["O", 0.1615, 0.6322, 0.6954], ["O", 0.069, 0.3716, 0.8776], ["O", 0.1358, 0.2872, 0.9607], ["O", 0.8745, 0.59, 0.6904], ["Ta", 0.9637, 0.6572, 0.7746], ["O", 0.8651, 0.7093, 0.6419], ["O", 0.6613, 0.2739, 0.8174], ["O", 0.2926, 0.3257, 0.8013], ["O", 0.9579, 0.5077, 0.9604], ["O", 0.7072, 0.0148, 0.8114], ["O", 0.6659, 0.2204, 0.6808], ["Ta", 0.4932, 0.6947, 0.6697], ["O", 0.3421, 0.517, 0.6892], ["O", 0.5642, 0.8797, 0.6843], ["O", 0.8212, 0.4999, 0.9204], ["O", 0.0594, 0.7921, 0.8899], ["O", 0.6243, 0.0453, 0.9212], ["O", 0.3735, 0.8459, 0.8909], ["B", 0.0296, 0.2377, 0.6988], ["Ta", 0.8056, 0.8397, 0.9405], ["B", 0.964, 0.0439, 0.7541], ["O", 0.5739, 0.0546, 0.8642], ["B", 0.3444, 0.2805, 0.7794], ["O", 0.9637, 0.9831, 0.9587], ["Ta", 0.052, 0.6793, 0.6736], ["B", 0.8285, 0.4612, 0.9491], ["O", 0.4963, 0.419, 0.9027], ["Ta", 0.2927, 0.3495, 0.667], ["B", 0.1772, 0.3273, 0.9337]]}, "structure_after_r2scan": {"lattice_angstrom": [[9.567, 5.524, 0.0], [-9.567, 5.524, 0.0], [0.0, 0.0, 46.368]], "sites_fractional": [["Ga", 0.0012, 0.5047, 0.6054], ["Ga", 0.1716, 0.8328, 0.6049], ["Ga", 0.9962, 0.993, 0.605], ["Ga", 0.1623, 0.3325, 0.6029], ["Ga", 0.3347, 0.6659, 0.6051], ["Ga", 0.3313, 0.1702, 0.6068], ["Ga", 0.4978, 0.4996, 0.6068], ["Ga", 0.6644, 0.8284, 0.6048], ["Ga", 0.4969, 0.9994, 0.6037], ["Ga", 0.6676, 0.3365, 0.6067], ["Ga", 0.8334, 0.6659, 0.6016], ["Ga", 0.8237, 0.1557, 0.6066], ["N", 0.1705, 0.6674, 0.5907], ["N", 0.3302, 0.0043, 0.5911], ["N", 0.1615, 0.1633, 0.5917], ["N", 0.3328, 0.4985, 0.5908], ["N", 0.5007, 0.834, 0.5909], ["N", 0.5001, 0.3342, 0.5925], ["N", 0.6635, 0.6611, 0.5902], ["N", 0.8312, 0.9951, 0.591], ["N", 0.6644, 0.169, 0.592], ["N", 0.8325, 0.4981, 0.5909], ["N", 0.0047, 0.831, 0.5906], ["N", 0.9914, 0.33, 0.5929], ["Ga", 0.1676, 0.6671, 0.5491], ["Ga", 0.3325, 0.0011, 0.5493], ["Ga", 0.1663, 0.1657, 0.5495], ["Ga", 0.3343, 0.5005, 0.5491], ["Ga", 0.5002, 0.8333, 0.5492], ["Ga", 0.5002, 0.3337, 0.5501], ["Ga", 0.6653, 0.6655, 0.5488], ["Ga", 0.8329, 0.9993, 0.5493], ["Ga", 0.6667, 0.1677, 0.5497], ["Ga", 0.8329, 0.499, 0.5491], ["Ga", 0.0015, 0.8336, 0.5488], ["Ga", 0.9979, 0.3327, 0.5498], ["N", 0.0, 0.5, 0.5353], ["N", 0.1667, 0.8333, 0.5353], ["N", 0.0, 0.0, 0.5353], ["N", 0.1667, 0.3333, 0.5353], ["N", 0.3333, 0.6667, 0.5353], ["N", 0.3333, 0.1667, 0.5353], ["N", 0.5, 0.5, 0.5353], ["N", 0.6667, 0.8333, 0.5353], ["N", 0.5, 0.0, 0.5353], ["N", 0.6667, 0.3333, 0.5353], ["N", 0.8333, 0.6667, 0.5353], ["N", 0.8333, 0.1667, 0.5353], ["Ga", 0.0, 0.5, 0.4931], ["Ga", 0.1667, 0.8333, 0.4931], ["Ga", 0.0, 0.0, 0.4931], ["Ga", 0.1667, 0.3333, 0.4931], ["Ga", 0.3333, 0.6667, 0.4931], ["Ga", 0.3333, 0.1667, 0.4931], ["Ga", 0.5, 0.5, 0.4931], ["Ga", 0.6667, 0.8333, 0.4931], ["Ga", 0.5, 0.0, 0.4931], ["Ga", 0.6667, 0.3333, 0.4931], ["Ga", 0.8333, 0.6667, 0.4931], ["Ga", 0.8333, 0.1667, 0.4931], ["N", 0.1667, 0.6667, 0.4793], ["N", 0.3333, 1.0, 0.4793], ["N", 0.1667, 0.1667, 0.4793], ["N", 0.3333, 0.5, 0.4793], ["N", 0.5, 0.8333, 0.4793], ["N", 0.5, 0.3333, 0.4793], ["N", 0.6667, 0.6667, 0.4793], ["N", 0.8333, 1.0, 0.4793], ["N", 0.6667, 0.1667, 0.4793], ["N", 0.8333, 0.5, 0.4793], ["N", 0.0, 0.8333, 0.4793], ["N", 1.0, 0.3333, 0.4793], ["Ga", 0.1667, 0.6667, 0.4371], ["Ga", 0.3333, 1.0, 0.4371], ["Ga", 0.1667, 0.1667, 0.4371], ["Ga", 0.3333, 0.5, 0.4371], ["Ga", 0.5, 0.8333, 0.4371], ["Ga", 0.5, 0.3333, 0.4371], ["Ga", 0.6667, 0.6667, 0.4371], ["Ga", 0.8333, 1.0, 0.4371], ["Ga", 0.6667, 0.1667, 0.4371], ["Ga", 0.8333, 0.5, 0.4371], ["Ga", 0.0, 0.8333, 0.4371], ["Ga", 1.0, 0.3333, 0.4371], ["N", 0.0, 0.5, 0.4233], ["N", 0.1667, 0.8333, 0.4233], ["N", 0.0, 0.0, 0.4233], ["N", 0.1667, 0.3333, 0.4233], ["N", 0.3333, 0.6667, 0.4233], ["N", 0.3333, 0.1667, 0.4233], ["N", 0.5, 0.5, 0.4233], ["N", 0.6667, 0.8333, 0.4233], ["N", 0.5, 0.0, 0.4233], ["N", 0.6667, 0.3333, 0.4233], ["N", 0.8333, 0.6667, 0.4233], ["N", 0.8333, 0.1667, 0.4233], ["Ga", 0.0, 0.5, 0.3811], ["Ga", 0.1667, 0.8333, 0.3811], ["Ga", 0.0, 0.0, 0.3811], ["Ga", 0.1667, 0.3333, 0.3811], ["Ga", 0.3333, 0.6667, 0.3811], ["Ga", 0.3333, 0.1667, 0.3811], ["Ga", 0.5, 0.5, 0.3811], ["Ga", 0.6667, 0.8333, 0.3811], ["Ga", 0.5, 0.0, 0.3811], ["Ga", 0.6667, 0.3333, 0.3811], ["Ga", 0.8333, 0.6667, 0.3811], ["Ga", 0.8333, 0.1667, 0.3811], ["N", 0.1667, 0.6667, 0.3673], ["N", 0.3333, 1.0, 0.3673], ["N", 0.1667, 0.1667, 0.3673], ["N", 0.3333, 0.5, 0.3673], ["N", 0.5, 0.8333, 0.3673], ["N", 0.5, 0.3333, 0.3673], ["N", 0.6667, 0.6667, 0.3673], ["N", 0.8333, 1.0, 0.3673], ["N", 0.6667, 0.1667, 0.3673], ["N", 0.8333, 0.5, 0.3673], ["N", 0.0, 0.8333, 0.3673], ["N", 1.0, 0.3333, 0.3673], ["H", 0.3333, 1.0, 0.3453], ["H", 0.1667, 0.1667, 0.3453], ["H", 0.3333, 0.5, 0.3453], ["H", 0.5, 0.8333, 0.3453], ["H", 0.6667, 0.6667, 0.3453], ["H", 0.6667, 0.1667, 0.3453], ["H", 0.8333, 0.5, 0.3453], ["H", 0.0, 0.8333, 0.3453], ["H", 1.0, 0.3333, 0.3453], ["Ga", 0.9932, 0.4962, 0.9992], ["Ga", 0.1701, 0.8373, 0.0065], ["Ga", 0.003, 0.0036, 0.9981], ["Ga", 0.1647, 0.33, 0.9981], ["Ga", 0.3364, 0.6684, 0.0059], ["Ga", 0.337, 0.1669, 0.9998], ["Ga", 0.5064, 0.5035, 0.0006], ["Ga", 0.6719, 0.8346, 0.0013], ["Ga", 0.495, 0.0003, 0.9994], ["Ga", 0.6723, 0.339, 0.9984], ["Ga", 0.8359, 0.6686, 0.9999], ["Ga", 0.8303, 0.1653, 0.9969], ["N", 0.1664, 0.6654, 0.0129], ["N", 0.3338, 0.0017, 0.0166], ["N", 0.1697, 0.1673, 0.0131], ["N", 0.3332, 0.4991, 0.0129], ["N", 0.503, 0.836, 0.0135], ["N", 0.5032, 0.3352, 0.0131], ["N", 0.6695, 0.6685, 0.0151], ["N", 0.8369, 0.0045, 0.0134], ["N", 0.6641, 0.1663, 0.0123], ["N", 0.8348, 0.504, 0.0151], ["N", 0.0036, 0.8376, 0.0142], ["N", 0.9992, 0.3322, 0.0124], ["Ga", 0.1647, 0.6649, 0.0569], ["Ga", 0.3347, 0.002, 0.0575], ["Ga", 0.1668, 0.166, 0.0552], ["Ga", 0.3329, 0.4974, 0.0561], ["Ga", 0.5024, 0.8358, 0.0564], ["Ga", 0.5012, 0.3333, 0.0553], ["Ga", 0.6674, 0.6668, 0.0563], ["Ga", 0.8348, 0.002, 0.0553], ["Ga", 0.6672, 0.1674, 0.0548], ["Ga", 0.8327, 0.5004, 0.0561], ["Ga", 0.9985, 0.8342, 0.0563], ["Ga", 0.9992, 0.3321, 0.0548], ["N", 0.0, 0.5, 0.0698], ["N", 0.1667, 0.8333, 0.0698], ["N", 0.0, 0.0, 0.0698], ["N", 0.1667, 0.3333, 0.0698], ["N", 0.3333, 0.6667, 0.0698], ["N", 0.3333, 0.1667, 0.0698], ["N", 0.5, 0.5, 0.0698], ["N", 0.6667, 0.8333, 0.0698], ["N", 0.5, 0.0, 0.0698], ["N", 0.6667, 0.3333, 0.0698], ["N", 0.8333, 0.6667, 0.0698], ["N", 0.8333, 0.1667, 0.0698], ["Ga", 0.0, 0.5, 0.112], ["Ga", 0.1667, 0.8333, 0.112], ["Ga", 0.0, 0.0, 0.112], ["Ga", 0.1667, 0.3333, 0.112], ["Ga", 0.3333, 0.6667, 0.112], ["Ga", 0.3333, 0.1667, 0.112], ["Ga", 0.5, 0.5, 0.112], ["Ga", 0.6667, 0.8333, 0.112], ["Ga", 0.5, 0.0, 0.112], ["Ga", 0.6667, 0.3333, 0.112], ["Ga", 0.8333, 0.6667, 0.112], ["Ga", 0.8333, 0.1667, 0.112], ["N", 0.1667, 0.6667, 0.1258], ["N", 0.3333, 1.0, 0.1258], ["N", 0.1667, 0.1667, 0.1258], ["N", 0.3333, 0.5, 0.1258], ["N", 0.5, 0.8333, 0.1258], ["N", 0.5, 0.3333, 0.1258], ["N", 0.6667, 0.6667, 0.1258], ["N", 0.8333, 1.0, 0.1258], ["N", 0.6667, 0.1667, 0.1258], ["N", 0.8333, 0.5, 0.1258], ["N", 0.0, 0.8333, 0.1258], ["N", 1.0, 0.3333, 0.1258], ["Ga", 0.1667, 0.6667, 0.168], ["Ga", 0.3333, 1.0, 0.168], ["Ga", 0.1667, 0.1667, 0.168], ["Ga", 0.3333, 0.5, 0.168], ["Ga", 0.5, 0.8333, 0.168], ["Ga", 0.5, 0.3333, 0.168], ["Ga", 0.6667, 0.6667, 0.168], ["Ga", 0.8333, 1.0, 0.168], ["Ga", 0.6667, 0.1667, 0.168], ["Ga", 0.8333, 0.5, 0.168], ["Ga", 0.0, 0.8333, 0.168], ["Ga", 1.0, 0.3333, 0.168], ["N", 0.0, 0.5, 0.1818], ["N", 0.1667, 0.8333, 0.1818], ["N", 0.0, 0.0, 0.1818], ["N", 0.1667, 0.3333, 0.1818], ["N", 0.3333, 0.6667, 0.1818], ["N", 0.3333, 0.1667, 0.1818], ["N", 0.5, 0.5, 0.1818], ["N", 0.6667, 0.8333, 0.1818], ["N", 0.5, 0.0, 0.1818], ["N", 0.6667, 0.3333, 0.1818], ["N", 0.8333, 0.6667, 0.1818], ["N", 0.8333, 0.1667, 0.1818], ["Ga", 0.0, 0.5, 0.224], ["Ga", 0.1667, 0.8333, 0.224], ["Ga", 0.0, 0.0, 0.224], ["Ga", 0.1667, 0.3333, 0.224], ["Ga", 0.3333, 0.6667, 0.224], ["Ga", 0.3333, 0.1667, 0.224], ["Ga", 0.5, 0.5, 0.224], ["Ga", 0.6667, 0.8333, 0.224], ["Ga", 0.5, 0.0, 0.224], ["Ga", 0.6667, 0.3333, 0.224], ["Ga", 0.8333, 0.6667, 0.224], ["Ga", 0.8333, 0.1667, 0.224], ["N", 0.1667, 0.6667, 0.2379], ["N", 0.3333, 1.0, 0.2379], ["N", 0.1667, 0.1667, 0.2379], ["N", 0.3333, 0.5, 0.2379], ["N", 0.5, 0.8333, 0.2379], ["N", 0.5, 0.3333, 0.2379], ["N", 0.6667, 0.6667, 0.2379], ["N", 0.8333, 1.0, 0.2379], ["N", 0.6667, 0.1667, 0.2379], ["N", 0.8333, 0.5, 0.2379], ["N", 0.0, 0.8333, 0.2379], ["N", 1.0, 0.3333, 0.2379], ["H", 0.3333, 1.0, 0.2599], ["H", 0.1667, 0.1667, 0.2599], ["H", 0.3333, 0.5, 0.2599], ["H", 0.5, 0.8333, 0.2599], ["H", 0.6667, 0.6667, 0.2599], ["H", 0.6667, 0.1667, 0.2599], ["H", 0.8333, 0.5, 0.2599], ["H", 0.0, 0.8333, 0.2599], ["H", 1.0, 0.3333, 0.2599], ["O", 0.3673, 0.662, 0.7417], ["O", 0.6057, 0.6264, 0.6953], ["O", 0.6701, 0.0322, 0.7249], ["B", 0.8934, 0.8284, 0.6566], ["O", 0.7152, 0.3753, 0.9603], ["O", 0.1472, 0.2078, 0.693], ["Ta", 0.7245, 0.5817, 0.6767], ["B", 0.3609, 0.0263, 0.9505], ["O", 0.0097, 0.1585, 0.7499], ["Ta", 0.7099, 0.0609, 0.6824], ["O", 0.084, 0.5906, 0.743], ["O", 0.8579, 0.2354, 0.9093], ["B", 0.886, 0.1333, 0.8153], ["B", 0.5876, 0.0219, 0.7463], ["O", 0.1515, 0.2386, 0.9097], ["O", 0.5593, 0.7519, 0.7745], ["O", 0.7167, 0.3301, 0.8743], ["B", 0.7717, 0.1426, 0.9307], ["Ta", 0.195, 0.5124, 0.7253], ["Ta", 0.5663, 0.1818, 0.8486], ["O", 0.4787, 0.4933, 0.6479], ["O", 0.8787, 0.2038, 0.8424], ["O", 0.0775, 0.9902, 0.7434], ["B", 0.9908, 0.9704, 0.8311], ["O", 0.9856, 0.5167, 0.8635], ["B", 0.8387, 0.8036, 0.7753], ["O", 0.9955, 0.6244, 0.8117], ["O", 0.5226, 0.5232, 0.9618], ["O", 0.0178, 0.5629, 0.6426], ["O", 0.2807, 0.3372, 0.8653], ["O", 0.8561, 0.7942, 0.684], ["Ta", 0.725, 0.5024, 0.8925], ["O", 0.1704, 0.3476, 0.6425], ["B", 0.2183, 0.0723, 0.7441], ["O", 0.2742, 0.1747, 0.7648], ["O", 0.5368, 0.354, 0.8421], ["O", 0.5154, 0.6059, 0.8306], ["O", 0.7627, 0.0879, 0.6431], ["O", 0.4774, 0.9003, 0.7582], ["O", 0.9552, 0.2378, 0.7936], ["O", 0.6193, 0.3897, 0.6931], ["O", 0.6812, 0.8269, 0.962], ["O", 0.4437, 0.078, 0.8131], ["O", 0.8187, 0.6243, 0.8618], ["O", 0.5208, 0.7188, 0.9103], ["Ta", 0.0098, 0.6882, 0.8506], ["Ta", 0.6661, 0.3069, 0.7792], ["B", 0.1774, 0.3145, 0.8845], ["O", 0.3613, 0.9763, 0.6853], ["O", 0.7205, 0.6519, 0.915], ["O", 0.6392, 0.7648, 0.6421], ["Ta", 0.4168, 0.4183, 0.8361], ["O", 0.1919, 0.8123, 0.7796], ["B", 0.2564, 0.9514, 0.7042], ["O", 0.7734, 0.7671, 0.8015], ["O", 0.856, 0.9226, 0.7625], ["O", 0.8136, 0.1586, 0.9583], ["O", 0.6108, 0.1453, 0.7594], ["O", 0.6577, 0.8474, 0.8556], ["O", 0.4629, 0.9928, 0.6419], ["O", 0.6859, 0.3836, 0.6466], ["B", 0.4697, 0.7668, 0.7573], ["Ta", 0.5047, 0.5531, 0.9235], ["O", 0.9887, 0.0791, 0.824], ["O", 0.8968, 0.1135, 0.6926], ["Ta", 0.9084, 0.3205, 0.8728], ["O", 0.4485, 0.8124, 0.8157], ["O", 0.5165, 0.3416, 0.7752], ["O", 0.355, 0.1366, 0.962], ["O", 0.354, 0.6663, 0.6442], ["B", 0.3446, 0.937, 0.6571], ["O", 0.8315, 0.4582, 0.7679], ["Ta", 0.3385, 0.8868, 0.8067], ["O", 0.2083, 0.8421, 0.6461], ["Ta", 0.2918, 0.9141, 0.8862], ["O", 0.3008, 0.0481, 0.7264], ["O", 0.1279, 0.841, 0.7007], ["O", 0.8971, 0.7311, 0.763], ["O", 0.3253, 0.2067, 0.6459], ["O", 0.3038, 0.9801, 0.9235], ["O", 0.79, 0.9187, 0.9067], ["B", 0.0319, 0.2638, 0.7688], ["O", 0.9695, 0.9511, 0.6435], ["O", 0.0513, 0.3482, 0.7064], ["O", 0.8504, 0.6999, 0.9618], ["O", 0.1348, 0.3953, 0.7604], ["O", 0.3858, 0.0914, 0.868], ["Ta", 0.6149, 0.9007, 0.891], ["O", 0.4111, 0.9497, 0.9641], ["B", 0.6541, 0.3183, 0.6738], ["Ta", 0.6319, 0.8141, 0.814], ["O", 0.3073, 0.4599, 0.9256], ["O", 0.2283, 0.8271, 0.8406], ["O", 0.0116, 0.8732, 0.8383], ["O", 0.1799, 0.6226, 0.6932], ["O", 0.0968, 0.3706, 0.8778], ["O", 0.152, 0.2941, 0.9601], ["O", 0.8871, 0.5799, 0.6924], ["Ta", 0.004, 0.6471, 0.7709], ["O", 0.8421, 0.691, 0.6415], ["O", 0.7004, 0.2753, 0.8163], ["O", 0.3311, 0.3371, 0.8011], ["O", 0.9718, 0.5045, 0.9608], ["O", 0.7533, 0.0095, 0.8089], ["O", 0.6705, 0.209, 0.6817], ["Ta", 0.4941, 0.6832, 0.6694], ["O", 0.3306, 0.4985, 0.6937], ["O", 0.561, 0.8664, 0.6832], ["O", 0.8457, 0.4939, 0.9193], ["O", 0.0959, 0.7834, 0.8866], ["O", 0.6456, 0.0367, 0.9211], ["O", 0.4059, 0.8404, 0.8875], ["B", 0.0291, 0.22, 0.6982], ["Ta", 0.8248, 0.8367, 0.9404], ["B", 0.9796, 0.0237, 0.7516], ["O", 0.6139, 0.0587, 0.8636], ["B", 0.3744, 0.2831, 0.7792], ["O", 0.9798, 0.9817, 0.959], ["Ta", 0.0674, 0.6756, 0.6757], ["B", 0.8445, 0.4585, 0.9485], ["O", 0.5276, 0.425, 0.8985], ["Ta", 0.2898, 0.3331, 0.6668], ["B", 0.1999, 0.327, 0.9332]]}, "definitions": "The barrier for holes is the channel's valence edge less the insulator's, and that for electrons is the insulator's conduction edge less the channel's. By our own rule, the glass's valence edge passes over one filled level for every 20 anions, which in oxides usually puts it 0.2 to 0.7 eV under the highest, and with nitrogen can put it further. Its conduction edge passes over up to as many empty levels that are spread over fewer than ten atoms.", "run_times": ["r²SCAN and HSE06 on the channel's crystal (4 atoms): 11 s on 16 vCPUs (Intel Xeon).", "melt, quench and vibrations of the glass with PET-MAD, 6 runs (108 atoms): 2,777 to 2,928 s each on 4 vCPUs (AMD EPYC).", "r²SCAN relaxation of the glass in the DFT code, 6 runs (108 atoms): 196 to 463 s each on 16 vCPUs (AMD EPYC).", "levels of the glass in the DFT code, once with HSE06 and twice with dielectric-dependent PBE0, 6 runs (108 atoms): 207 to 938 s each on 16 vCPUs (AMD EPYC).", "melt and quench of the insulator on the channel with PET-MAD, 10 runs (291 atoms): 809 to 2,109 s each on 16 vCPUs (AMD EPYC, Intel Xeon).", "r²SCAN relaxation of the stack in the DFT code, 10 runs (381 atoms): 459 to 954 s each on 16 vCPUs (AMD EPYC, Intel Xeon)."]}